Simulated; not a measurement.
{"step": "Ti(N(CH3)2)2Cl2* + H* → Ti(N(CH3)2)2Cl* + HCl*", "face": "TiN(100)", "about": "Part of a network of reactions for the thermal atomic layer deposition of TiN on itself. The slab was cut from the crystal at rev-vdW-DF2's lattice (a = 4.230 Å), and is 6.4 Å thick, with its lowest 50% of atoms held and N and Ti outermost. In rev-vdW-DF2 it had the lowest surface energy of 6 endings with the film's own formula, of 6 low-index faces that aren't polar, each in its smallest cell. In rev-vdW-DF2's tests of this slab with Cl, CO and an adatom, a finer k-mesh than the energies' moved an energy of adsorption by up to 0.03 eV (1.4%), a wider cell (where the site was the same) by 0.010 eV (0.5%), and more held layers by 0.12 eV (6.2%), where the percentages are of those energies' mean size. Its low work function can bring the program's warning of density in the vacuum, but 7.5 Å more vacuum moved the energies of NH₃, NH₂ and Br by under 0.001 eV (0.1% of their binding). Vibrations are taken on a rigid slab, so by the reduced mass the stretch of a bond to one of its N, other than H's, can be a quarter or more too low.", "method": "Plane-wave PAW DFT in our DFT code. rev-vdW-DF2 made the structures and vibrations, from starts that learned potentials proposed, and r²SCAN+rVV10, optB88-vdW and RPBE are single points on those structures. optB88-vdW is close kin to rev-vdW-DF2, so their agreement shows little, and RPBE has no dispersion, so it binds large fragments too weakly. A star marks what is adsorbed. Each fragment is alone in its cell on a clean face, where a film that grows is crowded and rough. Energies are electronic, with no zero-point energy unless they say so. The slab is Ti48N48, with its lowest 48 atoms held, in a cell of 1.07 nm² by 25 Å, with a dipole correction. Its k-mesh is 2×2 shifted for structures and 3×3 for energies, which are extrapolated from a Gaussian smearing of 0.2 eV. Each energy had a search for lower electronic states. rev-vdW-DF2's also tested for a magnet, and the other methods have spin only where it found one. Reactants and products are each at their lowest found, and apart, from runs that aren't among those timed here. For a metal complex that any cycle doses, a whole silane, H2, O2, O3 and N2O, that is only among the forms in which it lands from the gas.", "search": "The learned potential PET-MAD began 36 scans and 80 guesses with the bonds half made, and refined the lowest.", "known_errors": ["Against 9 binding energies of H, O and small molecules on Ru, Rh and Ir, derived from measurements, the mean absolute error was 0.33 eV (29% of the mean size) in rev-vdW-DF2, 0.49 (43%) in r²SCAN+rVV10, 0.33 (29%) in optB88-vdW and 0.29 (25%) in RPBE. In rev-vdW-DF2, all of them were too strong. RPBE's error is mostly that of NH₃ and two alkanes, which it binds too weakly or not at all. In rev-vdW-DF2, 7 differences between them of over 0.2 eV (0.61 on average) were 25% off, and 100% had the right sign. So rev-vdW-DF2 missed our pass mark (0.2 eV and 25%, with differences under 50% off and 85% right in sign). Trends between faces are barely tested. No measured case had a halogen, a precursor or a large ligand, or was on Mo or a compound.", "In all 26 whole reactions that were checked against tabulated enthalpies (of metal halides, carbonyls and RuO₄), all four methods put the way from the gaseous precursor to the film too far uphill, by a mean 1.6 to 1.9 eV a molecule (47% to 57% of the mean size). Their spread doesn't show this error, and how it's shared among the steps is unknown.", "A random 162 steps were searched again on PET-MAD alone, about three times as hard and from another seed. In rev-vdW-DF2 its top was over 0.1 eV lower (about 14% of a typical barrier) in 24, and that much higher in 11. Only 10 of the lower ones were converged saddles that lead to the products, and those were at most 0.5 eV lower.", "As a test of the program alone, VASP made r²SCAN+rVV10 single points on the same structures for 1099 steps of smaller fragments without spin. Its barriers differed from our DFT code's by a mean 0.004 eV (0.6% of their mean size), and by at most 0.03."], "outcome": "Its barrier is unknown, which doesn't show that the step is slow. The search with the potential found no path from these reactants to these products.", "notes": ["HCl* has no energy, as it relaxed to Cl* + H*."], "run_times": ["a search for a fragment's poses with the learned potential PET-MAD (117 atoms): 1,546 s on 16 vCPUs (AMD EPYC).", "a search for a step's saddles with the learned potential PET-MAD (118 atoms): 7,476 s on 16 vCPUs (Intel Xeon)."]}